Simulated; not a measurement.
{"formula": "C2H6MnO6S", "space_group": "Fddd", "property": "effective masses", "method": {"name": "r²SCAN+U+rVV10 without spin–orbit coupling or phonons, as the bare bands' conductivity masses, averaged over each edge's carriers at 300 K", "program": "The DFT code and BoltzTraP2 26.3.1"}, "notes": ["A carrier's mass is the harmonic mean over directions.", "The distance to the next band is the least at one k-point, among the states within 0.1 eV of the edge.", "The moments are held in their order, which a real crystal may have lost at 300 K. Another order, even of nearly the same energy, can halve or double a heavy mass.", "These masses can depend strongly on the U, and with the same U two codes differed by a quarter in one of our tests. Real carriers in such a crystal may hop as small polarons, which are left out.", "Coordinates of k are in the reciprocal axes of the conventional cell.", "The remaining notes are on the crystal's structure and ground state.", "In our tests on oxides of divalent Mn or Ni, the gap in r²SCAN with a U was mostly too narrow, by up to 1.8 eV.", "r²SCAN+U+rVV10 can choose the wrong magnetic order, or give one to a crystal that really has none."], "caution": "Some of these results are doubtful; see the notes after them.", "structure": {"origin_choice": 2, "cell": {"a": 12.4, "b": 13.264, "c": 13.998}, "sites": [["Mn", "16g", 0.125, 0.125, 0.3071], ["H", "32h", 0.0182, 0.3615, 0.7748], ["H", "32h", 0.0554, 0.0233, 0.5945], ["H", "32h", 0.0784, 0.2769, 0.4367], ["C", "32h", 0.0107, 0.282, 0.7939], ["O", "32h", 0.0468, 0.35, 0.1766], ["O", "32h", 0.0663, 0.0279, 0.1947], ["O", "32h", 0.106, 0.0011, 0.4084], ["S", "16f", 0.125, 0.2862, 0.125]], "relaxed_in": "r²SCAN+U+rVV10 (U = 1.7 eV on Mn)", "starting_structure": "a measured one from the Crystallography Open Database"}, "values": {"electron_mass_mₑ": 2.2, "electron_masses_by_direction_mₑ": {"along b": 1.4, "along a": 2.9, "along c": 4.1}, "electron_density_of_states_mass_mₑ": 2.8, "effective_density_of_conduction_states_at_300_K_per_cm3": 1.2e+20, "conduction_bottom_at": "Γ", "distance_to_the_next_conduction_band_of_its_spin_eV": 0.06, "hole_mass_mₑ": 23, "hole_masses_by_direction_mₑ": {"along b": 15, "along c": 26, "along a": 42}, "hole_density_of_states_mass_mₑ": 16, "effective_density_of_valence_states_at_300_K_per_cm3": 1.6e+21, "valence_top_at": "near k = (0, 0.8, 0)", "distance_to_the_next_valence_band_of_its_spin_eV": 0.0}, "ground_state": {"method": "r²SCAN+U+rVV10", "program": "dft", "energy_above_hull_meV_per_atom": 138, "magnetic_order": "antiferromagnetic"}, "notes_on_the_results": {"notes": ["HSE06 puts the conduction bottom near k = (0, 0, 0.27), so the electrons' masses may differ from these."], "on_the_method": {"known_error": "We have no test on magnets or on bands as narrow as its holes', whose masses depend strongly on the functional and the U, and whose real carriers often hop as small polarons."}}, "run_times": {"this_property": ["r²SCAN+U+rVV10 single point with band energies, 6 runs (64 atoms, 4×4×4 k-mesh, spin-polarised): from 38 s (bands at 1 k-point) to 6.0 min (bands at 320 k-points) on 16 vCPUs (AMD EPYC), summing to 20 min.", "BoltzTraP2, band interpolation and Boltzmann transport (64 atoms, 22 bands, 239 irreducible k-points): 7 s on 4 vCPUs (AMD EPYC).", "Together these used 5.2 vCPU-hours."]}}